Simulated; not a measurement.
{"material": "amorphous Hf₆₂Y₃₈ oxynitride with 41% N", "nominal_atomic_percent": {"Hf": 24.78, "N": 24.61, "O": 35.42, "Y": 15.19}, "how_its_cells_were_made": "The learned potential PET-MAD-S 1.6 cooled 6 melts of about 100 atoms (starting temperature 4400 to 4500 K) at 98 to 890 K/ps, with its pressure corrected to DFT's, to 45% of their starting temperature, and then to 300 K in a few ps. VASP, in r²SCAN+rVV10 without spin, then relaxed each glass's atoms and volume at 0 K. Springs kept the hot anions from pairing. So fast a quench leaves more disorder than a real glass has, and the composition may really crystallise or unmix.", "cell": "Number 5 of 6. One cell's values scatter about the glass's.", "atoms_in_the_cell": {"Hf": 25, "N": 25, "O": 35, "Y": 15}, "structure": {"method": "A learned potential's quench, last relaxed in r²SCAN+rVV10 by our DFT code.", "cubic_cell_side_angstrom": 11.244, "positions_angstrom": {"Hf": [[10.58, 2.55, 5.29], [3.44, 6.96, 3.48], [1.95, 4.15, 5.51], [9.73, 10.56, 4.81], [9.44, 7.3, 1.51], [2.89, 10.59, 10.8], [7.27, 8.75, 6.99], [4.96, 3.58, 8.82], [6.69, 7.8, 4.11], [1.33, 2.25, 2.11], [10.45, 6.92, 8.81], [10.61, 4.25, 0.1], [6.35, 10.76, 4.72], [3.58, 9.39, 5.74], [2.94, 4.12, 11.01], [0.55, 1.39, 10.24], [8.99, 0.18, 8.02], [8.9, 3.54, 8.69], [6.48, 5.65, 7.05], [7.43, 2.02, 3.08], [10.45, 9.55, 10.73], [7.38, 8.19, 10.08], [0.91, 4.19, 8.33], [7.57, 10.32, 1.69], [9.7, 7.42, 5.21]], "N": [[8.61, 3.76, 10.73], [2.67, 3.39, 9.12], [9.37, 9.54, 1.18], [9.7, 5.24, 1.68], [6.75, 3.85, 2.48], [10.19, 0.11, 9.87], [9.34, 7.55, 10.41], [5.64, 8.87, 5.79], [5.37, 6.41, 3.5], [7.06, 1.04, 1.23], [7.85, 6.86, 6.01], [4.96, 3.56, 10.91], [10.87, 2.96, 9.49], [8.01, 9.74, 8.76], [0.86, 2.84, 6.75], [6.34, 7.43, 8.44], [6.95, 4.05, 8.15], [8.53, 7.25, 3.3], [0.75, 3.3, 3.93], [2.46, 8.39, 4.43], [1.3, 4.23, 1.07], [2.46, 11.07, 6.22], [6.27, 9.35, 2.87], [7.19, 0.0, 6.66], [5.92, 1.63, 4.31]], "O": [[9.14, 2.2, 7.06], [3.54, 8.73, 10.41], [8.16, 0.02, 3.56], [0.37, 5.68, 10.02], [0.22, 7.44, 1.79], [3.19, 5.99, 10.44], [6.57, 6.99, 0.33], [2.9, 8.54, 7.48], [1.08, 9.78, 0.38], [10.53, 7.93, 7.04], [10.69, 0.93, 4.33], [10.82, 2.1, 0.83], [3.51, 2.96, 5.57], [3.46, 2.53, 2.48], [0.54, 8.41, 9.43], [5.08, 1.87, 7.8], [1.72, 0.11, 9.07], [7.76, 1.45, 9.2], [2.2, 1.48, 0.26], [4.4, 10.64, 4.32], [8.28, 9.21, 5.2], [10.37, 10.76, 6.72], [1.64, 5.48, 6.98], [10.83, 9.05, 4.24], [9.95, 5.12, 8.02], [2.97, 7.72, 1.73], [4.39, 0.51, 10.1], [4.57, 5.29, 7.74], [6.51, 9.72, 11.16], [3.9, 10.6, 1.24], [6.39, 4.41, 5.42], [1.63, 0.39, 2.89], [10.36, 5.61, 4.72], [8.71, 2.93, 4.46], [2.66, 5.22, 3.86]], "Y": [[4.02, 7.21, 8.72], [4.98, 8.55, 1.1], [4.91, 3.98, 3.82], [1.0, 9.7, 7.52], [6.85, 4.74, 0.47], [6.11, 0.07, 8.93], [1.67, 7.37, 11.2], [6.91, 2.34, 6.35], [8.76, 1.58, 11.15], [2.76, 1.52, 7.56], [1.29, 9.44, 2.77], [4.77, 1.47, 0.92], [8.2, 5.03, 3.82], [3.2, 1.06, 4.32], [0.41, 5.36, 2.91]]}}, "density": {"method": "The volume that VASP's r²SCAN+rVV10 gave after the learned potential's quench.", "known_error": "It was 4% from the measured density (root mean square) in 45 oxide glasses and dense films.", "g_per_cm3": 7.83}, "thermal_conductivity": {"method": "Calculated by the harmonic theory of Allen and Feldman, in r²SCAN+rVV10 without spin, by our plane-wave PAW DFT code. That relaxed the cell's atoms again at its volume, to 0.003 eV/Å, and found its force constants by perturbation theory, at 500 eV and Γ. They were interpolated to 4×4×4 wavevectors, with the long-ranged forces of the Born charges. A mode's diffusivity sums its couplings to the others by the heat flux, and we gave that sum's delta function a Gaussian's standard deviation of 1 meV, which is four spacings of the lower half of the modes. The modes have Bose–Einstein statistics, and the structure is frozen at every temperature. Anharmonicity, the long free paths of sound waves, any electrons' heat and a film's interfaces are left out.", "known_error": "It usually reads low, and it failed its check on films. For about 55 bulk oxide glasses at room temperature, it gave a median 0.8 of the measured value, and 0.65 to 1.1 for eight in ten. About a quarter of those were measured as diffusivities, which we multiplied by our own heat capacities. For 19 oxide and nitride films the median was 0.8 too, but that range was 0.5 to 1.6, and it predicted the changes between one laboratory's films no better than assuming none. In–Zn and In–Ga–Zn oxides read 0.45 to 0.75, and no oxide of Hf or Zr could be checked. Other temperatures are nearly unchecked, and the cold values can be much lower still, as Si₃N₄'s was at 100 K.", "at_300_k_w_per_m_k": 0.729, "along_x_y_and_z_at_300_k_w_per_m_k": [0.687, 0.758, 0.742], "by_temperature_w_per_m_k": {"100 K": 0.392, "150 K": 0.52, "200 K": 0.614, "250 K": 0.681, "300 K": 0.729, "400 K": 0.788, "500 K": 0.821, "600 K": 0.84}}, "dielectric_response": {"method": "Perturbation theory in r²SCAN+rVV10 by our DFT code, on a shifted 2×2×2 mesh, with the ions' part from the harmonic modes at Γ. One soft mode can dominate that part in a cell.", "known_error": "These weren't themselves checked against measurements. In 356 oxide cells both constants were a median 2% above those of a method in VASP, whose static constant erred by about 25% against measured oxides. That one was 1.6 to 1.8 times too high for five of nine films with much La or Zr, and only 0.4 to 0.6 of the four highest measured constants, those of Nb₂O₅, SrTa₂O₆, LaLuO₃ and a bismuth borate.", "electronic_dielectric_constant": 5.23, "static_dielectric_constant": 20.5, "mean_born_charges_e": {"Hf": 4.48, "N": -3.19, "O": -2.58, "Y": 3.86}}, "notes_on_the_results": {"remarks": ["3 of the 6 melts showed Bragg peaks at first, and ended amorphous only when cooled again, faster."]}, "run_times": ["r²SCAN+rVV10 relaxation, perturbation theory with a field and Allen–Feldman sums in our DFT code (100 atoms): 861 s on 16 vCPUs (AMD EPYC)."]}